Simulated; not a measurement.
{"formula": "CaAuAl", "space_group": "P-62m", "property": "Bader charges", "method": {"name": "r²SCAN, with Bader's analysis of the density", "program": "our DFT code", "known_error": "In our tests on over 100 crystals, our DFT code's and VASP's mean charges of an element differed by 0.01 e in the median, and by about 0.3 e at most, in perchlorates, where our DFT code's match a calculation with all the electrons."}, "notes": ["Sites are numbered by element in the order of the structure's list, and are given only where an element's atoms differ by 0.05 e or more.", "A Bader charge is not an oxidation state: in a salt it's usually smaller, and in an alloy it also counts how the atoms share the space.", "Our own script averages the atoms' charges, and gives any maximum of the density on a bond between two like atoms of a non-metal or metalloid to those atoms.", "Electrons between the atoms, as in an electride, count as an atom's unless the density has a maximum there.", "The values leave out spin–orbit coupling."], "caution": "The crystal's structure or ground state is in some doubt; see the notes after the results.", "values": {"mean_charges_e": {"Ca": 1.38, "Au": -2.3, "Al": 0.92}, "charges_of_unlike_sites_e": {"Au1": -2.99, "Au2": -1.95}, "mean_basin_volumes_Å3": {"Ca": 13.6, "Au": 35.3, "Al": 15.0}}, "structure": {"cell": {"a": 7.189, "c": 4.279}, "sites": [["Ca", "3f", 0.4169, 0, 0], ["Au", "1a", 0, 0, 0], ["Au", "2d", "1/3", "2/3", 0.5], ["Al", "3g", 0.7666, 0, 0.5]], "relaxed_in": "r²SCAN", "starting_structure": "a calculated one from the Open Quantum Materials Database"}, "ground_state": {"method": "r²SCAN", "program": "our DFT code", "energy_above_hull_meV_per_atom": 53, "magnetic_order": "none"}, "notes_on_the_results": {"notes": ["The remaining notes are on the crystal's structure and ground state.", "The crystal lies 53 meV per atom above another structure of this formula, one from the Materials Project in space group Pnma."]}, "run_times": {"this_property": ["Our DFT code, r²SCAN single point with Bader charges (9 atoms, 588 k-points): 43 s on 4 vCPUs (Intel Xeon)."]}}